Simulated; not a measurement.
{"formula": "Sr2LaBiO6", "space_group": "P2_1/c", "property": "Seebeck coefficient against doping and temperature", "of": {"carriers": "holes"}, "method": {"name": "Boltzmann equation at a constant relaxation time, on HSE06's bands with spin–orbit coupling, as our own script fitted them to its levels and r²SCAN's", "program": "The DFT code and BoltzTraP2 26.3.1", "known_error": "In our only tests with gaps over 1 eV in r²SCAN, on three oxides and TiCoSb, whose gaps reach 2.2 eV, it fell short of all 14 measured coefficients, typically by a third."}, "notes": ["BoltzTraP2 interpolated the bands from 227 k-points that symmetry leaves distinct, and misses further points near the edges by about 2 meV.", "Each mass is that of one parabolic band with as many holes and the same conductivity or Seebeck coefficient.", "The values without an axis are for grains of all orientations side by side. In so low a symmetry the axes are the conductivity's principal ones, which are found anew at each doping and temperature.", "While one sign of carrier conducts, the coefficient depends on how the relaxation time changes with energy, and not on its length. The second set of values has scattering in proportion to the density of states, which in doped crystals missed measurements by more, nearly always falling short, and sometimes had the wrong sign.", "Doping only moves the Fermi level in the static crystal's bands, which is crude at 10²¹ per cm³. Phonon drag and polarons are left out, and whether the crystal can be so doped or so heated isn't calculated.", "The remaining notes are on the crystal's structure and ground state.", "The gap in r²SCAN is typically 20 to 30% too narrow, by our tests."], "caution": "Some of these results are doubtful; see the notes after them.", "values": {"net_doping_per_cm3": [1e+18, 1e+19, 1e+20, 1e+21], "seebeck_coefficient_microvolt_per_K": {"300 K": [640, 443, 257, 120], "600 K": [778, 580, 384, 206], "900 K": [841, 643, 446, 254]}, "seebeck_coefficient_with_scattering_by_density_of_states_microvolt_per_K": {"300 K": [531, 334, 150, 28], "600 K": [665, 467, 272, 106], "900 K": [746, 548, 352, 170]}, "seebeck_coefficient_by_axis_microvolt_per_K": {"best conducting": {"300 K": [637, 440, 253, 102], "600 K": [763, 564, 368, 189], "900 K": [826, 628, 431, 240]}, "second": {"300 K": [642, 445, 260, 133], "600 K": [789, 591, 395, 216], "900 K": [850, 652, 454, 262]}, "third": {"300 K": [641, 444, 261, 137], "600 K": [792, 594, 398, 219], "900 K": [853, 654, 457, 264]}}, "conductivity_over_relaxation_time_1e18_per_ohm_m_s": {"300 K": [0.015, 0.15, 1.4, 10], "600 K": [0.0096, 0.096, 0.95, 8.3], "900 K": [0.0075, 0.075, 0.74, 7.0]}, "conductivity_over_relaxation_time_by_axis_1e18_per_ohm_m_s": {"best conducting": {"300 K": [0.021, 0.21, 2.0, 14], "600 K": [0.013, 0.13, 1.2, 10], "900 K": [0.0091, 0.091, 0.9, 8.2]}, "second": {"300 K": [0.013, 0.13, 1.2, 9.1], "600 K": [0.0087, 0.087, 0.86, 7.8], "900 K": [0.0071, 0.071, 0.7, 6.7]}, "third": {"300 K": [0.011, 0.11, 1.0, 7.9], "600 K": [0.0076, 0.076, 0.75, 6.8], "900 K": [0.0063, 0.063, 0.62, 5.9]}}, "fermi_level_below_the_valence_band_top_eV": {"300 K": [-0.12, -0.06, 0.0, 0.09], "600 K": [-0.33, -0.21, -0.09, 0.04], "900 K": [-0.56, -0.38, -0.2, -0.02]}, "conductivity_mass_in_electron_masses": {"300 K": [1.9, 1.9, 2.0, 2.7], "600 K": [2.9, 2.9, 3.0, 3.4], "900 K": [3.8, 3.8, 3.8, 4.0]}, "seebeck_mass_in_electron_masses": {"300 K": [3.1, 3.1, 3.3, 4.5], "600 K": [4.5, 4.5, 4.6, 5.1], "900 K": [4.9, 4.9, 4.9, 5.1]}, "highest_power_factor_over_relaxation_time_1e10_W_per_m_K2_s": {"300 K": 15, "600 K": 35, "900 K": 45}, "doping_at_that_power_factor_per_cm3": {"300 K": 1e+21, "600 K": 1e+21, "900 K": 1e+21}, "seebeck_coefficient_at_that_power_factor_microvolt_per_K": {"300 K": 120, "600 K": 206, "900 K": 254}, "gap_of_these_bands_eV": 3.49}, "structure": {"cell": {"a": 5.986, "b": 6.184, "c": 10.441, "beta": 124.68}, "sites": [["Sr", "4e", 0.2628, 0.0493, 0.7484], ["La", "2a", 0, 0, 0], ["Bi", "2d", 0.5, 0, 0.5], ["O", "4e", 0.1603, 0.0468, 0.2675], ["O", "4e", 0.2681, 0.6883, 0.0521], ["O", "4e", 0.3797, 0.2186, 0.0624]], "relaxed_in": "r²SCAN", "starting_structure": "a calculated one from the Materials Project"}, "ground_state": {"method": "r²SCAN", "program": "dft", "energy_above_hull_meV_per_atom": 0, "magnetic_order": "none"}, "notes_on_the_results": {"notes": ["The bands are r²SCAN's, corrected by a fit to HSE06's own levels at 48 k-points. Near the edges the fit misses a point that is left out of it by about 11 meV, on average.", "The bands have a gap of 3.49 eV, against a gap of 2.52 eV in r²SCAN with spin–orbit coupling. HSE06 places f bands only roughly, so these results would be unreliable if the narrow f bands of La lay near a band edge, which this calculation doesn't tell.", "Within 0.3 eV of their top, the valence bands have maxima at the zone-boundary point k = (0.5, 0, 0) (one valley), at the zone-boundary point k = (0, 0.5, 0.5) (one valley, 0.01 eV lower), at the zone-boundary point k = (0, 0.5, 0.5) (one valley, 0.09 eV lower), at the zone-boundary point k = (0.5, 0, 0) (one valley, 0.11 eV lower) and further off at other points. Here k is in the reciprocal axes of the conventional cell. Near the valence band's top the fit misses one of HSE06's own levels by 29 meV, so a valley there may be only the fit's, and the holes' masses and coefficients may be well off. Valleys with a barrier of under 15 meV between them count as one.", "The highest power factor is sought among the dopings of 10¹⁷ to 10²¹ per cm³ that give the coefficient the carriers' own sign, and leave the Fermi level within 0.5 eV of the gap. At 300, 600 and 900 K it is still rising at one of those limits.", "The remaining notes are on the crystal's structure and ground state.", "Learned potentials relaxed some other structures of this formula and put them higher, and DFT didn't calculate them, so one may still be lower."]}, "run_times": {"this_property": ["r²SCAN+SOC single point with band energies, 7 runs (20 atoms, 36 k-points): from 18 s (bands at 9 k-points) to 57 s (bands at 78 k-points) on 16 vCPUs, summing to 4.2 min.", "Gaussian-process model of a hybrid's correction to the bands, 4 runs: 1 to 3 s each on 4 vCPUs (AMD EPYC), summing to 9 s.", "HSE06+SOC single point with band energies, 2 runs (20 atoms, 12 k-points, light settings): 2.3 min (bands at 12 k-points) and 2.7 min (bands at 18 k-points) on 32 vCPUs (AMD EPYC).", "HSE06+SOC single point with band energies (20 atoms, 12 k-points, bands at 12 k-points, light settings): 77 s on 32 vCPUs (AMD EPYC).", "BoltzTraP2, band interpolation and Boltzmann transport (20 atoms, 20 bands, 227 irreducible k-points): 7 s on 4 vCPUs (AMD EPYC).", "BoltzTraP2, band interpolation and search for valleys (20 atoms, 20 bands, 227 irreducible k-points): 3 s on 4 vCPUs (AMD EPYC).", "Together these used 4.5 vCPU-hours."]}}